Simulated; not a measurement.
{"formula": "Y2Mg7", "space_group": "R-3m", "property": "orbital make-up of the electronic states", "method": {"name": "r²SCAN, with Löwdin's projections of the states", "program": "our DFT code", "known_error": "In our tests on 61 crystals, our DFT code and VASP agreed within 0.05 eV on a centre and 1 point on a share nine times in ten, but another choice of orbitals often changes a share by 10 to 60% of itself, and typically moves a centre by 0.1 eV, or by 0.3 for an early metal's d and 0.7 for a metal's p."}, "notes": ["Our DFT code projects the states on free atoms' orbitals, made orthogonal by Löwdin's method, and our own script averages over energy, so counts and shares are approximate.", "A shell's centre is the mean energy of the middle 80% of its filled states, over all its element's atoms, and its marks are the means around their 10% and 90% points. Its count includes its share of the bonds, so a formally empty shell has one too.", "Energies are from the Fermi level, and states are counted down to −17 eV. A shell may have gaps between its marks, so its centre is a mean and needn't be a level. Weight in a distant band can pull a mark far out, and the centre too.", "Densities of states are of both spins, and are converged to about 5%, except beside narrow peaks and in dips. Those at the Fermi level are averaged over about 0.1 eV, so beside a steep edge they take in its tail.", "The d shell of Y is wide enough to take in part of the neighbours' states, so its weight in the filled states and at the Fermi level can be too high."], "caution": "Some of these results are doubtful; see the notes after them.", "values": {"filled_shells": {"Y 4d": {"electrons_per_atom": 2.5, "centre_eV": -1.09, "lower_mark_eV": -3.2, "upper_mark_eV": -0.1}}, "states_at_the_fermi_level_per_eV_per_atom": 0.67, "mean_states_per_eV_per_atom_in_ranges_from_the_fermi_level": {"−1.5 to 0 eV": 0.6, "−0.3 to 0 eV": 0.7, "0 to 0.3 eV": 0.68, "0 to 1.5 eV": 0.59}, "shares_at_the_fermi_level_percent": {"Y 4d": 56, "the rest": 44}, "states_at_the_fermi_level_per_eV_per_atom_of_its_element": {"Y 4d": 1.69}}, "structure": {"cell": {"a": 6.01, "c": 43.753}, "sites": [["Y", "6c", 0, 0, 0.349], ["Y", "6c", 0, 0, 0.4439], ["Mg", "3a", 0, 0, 0], ["Mg", "6c", 0, 0, 0.1107], ["Mg", "6c", 0, 0, 0.2221], ["Mg", "9d", 0.5, 0, 0.5], ["Mg", "18h", 0.1644, 0.8356, 0.7217]], "relaxed_in": "r²SCAN", "starting_structure": "a calculated one from the Alexandria database"}, "ground_state": {"method": "r²SCAN", "program": "our DFT code", "energy_above_hull_meV_per_atom": 50, "magnetic_order": "antiferromagnetic", "kind_of_order_is_decided_in_this_method": false}, "notes_on_the_results": {"notes": ["Within 1.5 eV of the Fermi level the density of states, per eV and atom and averaged over about 0.1 eV, is highest (0.74) at −0.50 eV. Within 1.5 eV of the Fermi level it is lowest (0.43) at +1.10 eV.", "The rest of the states lies in shells that aren't named, such as most elements' outer s, or in no orbital, as between the atoms. At the Fermi level it is so large that the named shells are a poor description. Most metals' empty p shells aren't projected on, so their neighbours' counts and shares take in part of that weight.", "The remaining notes are on the crystal's structure and ground state.", "The crystal lies 50 meV per atom above another structure of this formula, one built by analogy with a form of Y₂Ag₇, in space group Cmcm.", "The magnetic order is undecided, since the lowest states are too close to rank with confidence. Only some starts reach its moments, and DFT often gives such a metal moments that the real one lacks, so this one's may not be real."]}, "run_times": {"this_property": ["Our DFT code, r²SCAN single point with density of states (36 atoms, 7×7×7 k-mesh, 13×13×13 k-mesh for the density of states, spin-polarised): 18 min on 16 vCPUs (Intel Xeon)."]}}